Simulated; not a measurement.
{"formula": "YRh2Sb", "space_group": "P2_1/m", "property": "orbital make-up of the electronic states", "method": {"name": "r²SCAN, with Löwdin's projections of the states", "program": "our DFT code", "known_error": "In our tests on 61 crystals, our DFT code and VASP agreed within 0.05 eV on a centre and 1 point on a share nine times in ten, but another choice of orbitals often changes a share by 10 to 60% of itself, and typically moves a centre by 0.1 eV, or by 0.3 for an early metal's d and 0.7 for a metal's p."}, "notes": ["Our DFT code projects the states on free atoms' orbitals, made orthogonal by Löwdin's method, and our own script averages over energy, so counts and shares are approximate.", "A shell's centre is the mean energy of the middle 80% of its filled states, over all its element's atoms, and its marks are the means around their 10% and 90% points. Its count includes its share of the bonds, so a formally empty shell has one too.", "Energies are from the Fermi level, and states are counted down to −12 eV, or −17 for Y 4d, Sb 5s and Sb 5p. A shell may have gaps between its marks, so its centre is a mean and needn't be a level. Weight in a distant band can pull a mark far out, and the centre too.", "Densities of states are of both spins, and are converged to about 5%, except beside narrow peaks and in dips. Those at the Fermi level are averaged over about 0.1 eV, so beside a steep edge they take in its tail.", "The rest of the states lies in shells that aren't named, such as most elements' outer s, or in no orbital, as between the atoms. Most metals' empty p shells aren't projected on, so their neighbours' counts and shares take in part of that weight.", "The d shell of Y is wide enough to take in part of the neighbours' states, so its weight in the filled states and at the Fermi level can be too high.", "These states are calculated without spin–orbit coupling, which would split Sb 5p."], "structure": {"cell": {"a": 5.236, "b": 4.585, "c": 6.366, "beta": 97.71}, "sites": [["Y", "2e", 0.1833, 0.25, 0.2189], ["Rh", "2e", 0.6623, 0.25, 0.0514], ["Rh", "2e", 0.686, 0.25, 0.5007], ["Sb", "2e", 0.2774, 0.25, 0.7218]], "relaxed_in": "r²SCAN", "starting_structure": "a calculated one from the Alexandria database"}, "values": {"filled_shells": {"Y 4d": {"electrons_per_atom": 2.0, "centre_eV": -2.91, "lower_mark_eV": -6.8, "upper_mark_eV": -0.7}, "Rh 4d": {"electrons_per_atom": 8.5, "centre_eV": -2.52, "lower_mark_eV": -4.5, "upper_mark_eV": -1.1}, "Sb 5s": {"electrons_per_atom": 1.4, "centre_eV": -10.68, "lower_mark_eV": -11.1, "upper_mark_eV": -6.8}, "Sb 5p": {"electrons_per_atom": 3.4, "centre_eV": -4.28, "lower_mark_eV": -5.8, "upper_mark_eV": -1.1}}, "states_at_the_fermi_level_per_eV_per_atom": 0.45, "mean_states_per_eV_per_atom_in_ranges_from_the_fermi_level": {"−1.5 to 0 eV": 0.73, "−0.3 to 0 eV": 0.49, "0 to 0.3 eV": 0.6, "0 to 1.5 eV": 0.51}, "shares_at_the_fermi_level_percent": {"Rh 4d": 54, "Y 4d": 18, "Sb 5p": 16, "Sb 5s": 1, "the rest": 11}, "states_at_the_fermi_level_per_eV_per_atom_of_its_element": {"Y 4d": 0.33, "Rh 4d": 0.49, "Sb 5s": 0.026, "Sb 5p": 0.29}}, "ground_state": {"method": "r²SCAN", "program": "our DFT code", "energy_above_hull_meV_per_atom": 74, "magnetic_order": "none"}, "notes_on_the_results": {"notes": ["Within 1.5 eV of the Fermi level the density of states, per eV and atom and averaged over about 0.1 eV, is highest (1.65) at the lower end of that range. Within 1.5 eV of the Fermi level it is lowest (0.41) at +0.65 eV."]}, "run_times": {"this_property": ["Our DFT code, r²SCAN single point with density of states (8 atoms, 336 k-points, 2,002-point k-mesh for the density of states): 55 s on 16 vCPUs (Intel Xeon)."]}}